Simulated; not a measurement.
{"step": "Al–O + H₂O → Al–OH + H–O", "site": "one of the stack's own Al–O bonds", "place": "0.4 Å into the amorphous Al₂O₃ from interface 1, SnO(001) under amorphous Al₂O₃", "stack": "amorphous Al₂O₃ on SnO(001)", "series": ["the reactions of one bond (at Al124–O217, one of the stack's own Al–O bonds) in a stack of amorphous Al₂O₃ on SnO(001), by the reagent"], "model": "The clean cell has 221 atoms and is 10.7 × 10.7 Å in the plane. It repeats 15 Å of SnO and 13 Å of amorphous Al₂O₃, with no vacuum. The periodic stack has 15 Å of SnO(001), at its own lattice, and 13 Å of amorphous Al₂O₃, with two abrupt interfaces and no hydrogen. The glass was melted and quenched between the crystal's faces, with springs to keep the crystal whole, on the learned potential NEP89, and then annealed on the learned potential PET-MAD, while a restraint kept the layers from polarising along the normal. This one was chosen from 8 that r²SCAN+rVV10 relaxed, by their energies, gaps, built-in fields and odd coordinations. r²SCAN+rVV10 aged it by keeping whichever of 350 local disturbances lowered it, and relaxed its atoms and its period. Every Sn keeps its four O neighbours, and the outer ones' lone pairs face the glass. Three of those bond to Al, at 2.65 to 2.96 Å, and no other bond crosses. The disorder of so small a cell leaves a built-in field of about 0.2 V/nm in the SnO, in r²SCAN+rVV10. It is one model of many possible local structures.", "method": "Plane-wave PAW DFT in our DFT code, with waves that fade out about a cutoff of 510 eV and end at 561, the one k-point (¼, ¼, ¼) and 0.01 eV of Gaussian smearing. A model of springs sketched routes for this step, with its possible partners and the sides from which they meet. A learned potential followed those, and proposed 2 routes. The meta-GGA r²SCAN took a single point at each one's top, and relaxed the ends of the lowest 1, with all atoms free in a fixed lattice. It ran a climbing-image nudged elastic band of five inner images on 1 of them. The screened hybrid HSE06 then relaxed that route's ends and band again. The values in the double range-separated hybrid HISS are single points on HSE06's structures. The values in the GGA RPBE are single points on r²SCAN's structures. In this stack r²SCAN has rVV10 and HSE06 has D3(BJ), and the others have no dispersion. The periodic images of each stage's fitted dipole are removed by this study's own model of layered dielectrics. Every functional's start, top and end were solved with a search for lower electronic states. This is one step at one site of one model, and another mechanism can be lower. The energies have no vibrations, tunnelling or temperature.", "known_errors": "Against 10 measured activation energies of H₂'s reaction with dangling bonds and of the H's loss, with zero-point terms, HSE06 was 0.35 eV off on average (16% of their size). That missed our marks, but beat predicting no change between like cases. The others' mean misses were: HISS 0.36 eV (17%), r²SCAN 0.39 eV (18%). At the Si and Ge of a channel, its barriers counted from H₂ in the gas were on average 0.33 eV too low (21%), and its energies to free an H atom 0.48 eV too high (18%). Some of the measured barriers count from H₂ dissolved in the oxide, which could move that first error by 0.1 eV (6%) either way. Those are all in Si, SiGe, SiC or SiO₂, and no other material's, passivant's or step's energy was checked. In 162 cases drawn at random, a wider search from another seed found a top over 0.1 eV lower in r²SCAN for 11, by up to 1.05 eV (65% of its barrier). In 124 cases, VASP's r²SCAN barrier on the same structures differed by 0.01 eV on average (0.9%).", "notes": ["In HSE06 and r²SCAN an atom over 5 Å away moves by over 0.4 Å between the ends, so the energies may include a change in the stack itself."], "conventions": "The reaction energy is the end's less the start's. Each is this route's own local minimum, with the reactants or the products side by side, and their lowest form can lie well under it. Atoms keep their numbers in the clean stack, but for added ones and the site's own H, which follow those, and z runs across the layers. Each near atom is given in one periodic image, so a bond may cross the cell's edge. An IAO charge is an atom's charge in our DFT code's intrinsic atomic orbitals.", "bonds_in_HSE06": {"broken": ["Sn42–Al124", "Sn43–O222", "Al124–O217", "O222–H224"], "formed": ["Sn33–O81", "Sn43–O94", "Al124–O222", "O217–H224"]}, "barrier_eV": {"HSE06": 0.27, "HISS": 0.32, "r²SCAN": 0.28, "RPBE": 0.33}, "reverse_barrier_eV": {"HSE06": 1.44, "HISS": 1.37, "r²SCAN": 1.17, "RPBE": 0.35}, "reaction_energy_eV": {"HSE06": -1.16, "HISS": -1.06, "r²SCAN": -0.89, "RPBE": -0.01}, "eV over the neutral site alone and H₂O in the gas": {"start": {"HSE06": 0.79, "HISS": 1.11, "r²SCAN": 0.76, "RPBE": 1.73}, "top": {"HSE06": 1.06, "HISS": 1.43, "r²SCAN": 1.04, "RPBE": 2.06}, "end": {"HSE06": -0.38, "HISS": 0.06, "r²SCAN": -0.13, "RPBE": 1.71}}, "agreement_of_the_functionals": {"spread_of_the_barrier": "0.06 eV, or 22% of HSE06's barrier", "all_give_the_reaction_energy_one_sign": true}, "paths": {"HSE06": {"distance_along_it_angstrom": [0.0, 3.11, 5.0, 7.34, 9.12, 11.02, 13.19], "uncorrected_energy_eV": [0.0, 0.27, -0.57, -0.79, -0.93, -1.09, -1.12], "lengths_angstrom": {"Sn33–O81": [2.75, 2.85, 2.42, 2.34, 2.29, 2.26, 2.26], "Sn42–Al124": [2.71, 2.71, 2.81, 2.97, 3.16, 3.48, 3.62], "Sn43–O94": [3.44, 3.32, 2.73, 2.49, 2.35, 2.32, 2.31], "Sn43–O222": [2.21, 2.45, 3.18, 3.35, 3.24, 3.23, 3.26], "Al124–O217": [2.04, 2.8, 2.99, 2.97, 2.9, 2.73, 2.71], "Al124–O222": [3.06, 2.5, 1.8, 1.78, 1.76, 1.72, 1.71], "O217–H224": [1.69, 1.42, 1.0, 0.99, 0.98, 0.98, 0.98], "O222–H224": [0.98, 1.04, 1.46, 1.55, 1.69, 2.81, 2.91]}}, "r²SCAN": {"distance_along_it_angstrom": [0.0, 2.03, 3.55, 5.1, 6.83, 9.05, 10.37], "uncorrected_energy_eV": [0.0, 0.07, 0.28, -0.43, -0.71, -0.81, -0.89], "lengths_angstrom": {"Sn33–O81": [2.7, 2.78, 2.85, 2.48, 2.35, 2.33, 2.29], "Sn42–Al124": [2.69, 2.72, 2.69, 2.76, 2.85, 2.97, 3.04], "Sn43–O94": [3.47, 3.48, 3.37, 2.91, 2.55, 2.46, 2.35], "Sn43–O222": [2.2, 2.19, 2.39, 3.05, 3.3, 3.35, 3.24], "Al124–O217": [2.04, 2.08, 2.83, 2.99, 3.01, 2.98, 2.96], "Al124–O222": [3.07, 2.93, 2.52, 1.81, 1.8, 1.79, 1.79], "O217–H224": [1.69, 1.63, 1.37, 1.01, 1.0, 0.99, 0.98], "O222–H224": [0.99, 0.99, 1.07, 1.44, 1.5, 1.57, 1.66]}}}, "hydrogen's_vibrations_in_r²SCAN": {"moving_atoms_with_all_others_held": ["H224"], "harmonic_modes_per_cm": {"start": [861, 1191, 3146], "top": [1102, 1309, 1866], "end": [755, 1049, 3202]}, "note": "The top's unstable mode needs atoms that are held here, so it isn't among these, and the top's zero-point term keeps a mode too many.", "zero_point_energy_to_add_eV": {"barrier": {"H": -0.057, "D": -0.04}, "reverse_barrier": {"H": -0.045, "D": -0.032}, "reaction_energy": {"H": -0.012, "D": -0.008}}}, "rates": {"about": "Estimates as (kT/h) exp(−barrier/kT), with any zero-point term above, and with no entropy or tunnelling. They are for atoms that already lie as at that end, so the supply of a reactant isn't in them. A barrier under 0.15 eV has none, nor has a path with no top between its ends, or an end that is held or that lies over a dip. The isotope ratio is from the harmonic partition functions of the modes above. An error of 0.1 eV is a factor of 18 at 125 °C, and of 6 at 400 °C.", "forward at 125 °C": {"log10_per_second": {"HSE06": 10.2, "HISS": 9.6, "r²SCAN": 10.1, "RPBE": 9.5}, "spread_in_decades": 0.7, "rate_over_that_with_D_for_every_moving_H": 1.7}, "forward at 400 °C": {"log10_per_second": {"HSE06": 11.6, "HISS": 11.2, "r²SCAN": 11.5, "RPBE": 11.1}, "spread_in_decades": 0.5, "rate_over_that_with_D_for_every_moving_H": 1.4}, "reverse at 125 °C": {"log10_per_second": {"HSE06": -4.7, "HISS": -3.9, "r²SCAN": -1.3, "RPBE": 9.1}, "spread_in_decades": 13.8, "rate_over_that_with_D_for_every_moving_H": 1.6}, "reverse at 400 °C": {"log10_per_second": {"HSE06": 2.7, "HISS": 3.2, "r²SCAN": 4.7, "RPBE": 10.9}, "spread_in_decades": 8.2, "rate_over_that_with_D_for_every_moving_H": 1.3}}, "electrons_in_HSE06": {"gap of SnO, eV": 0.24, "start": {"iao_charges": {"O222": -0.72, "H223": 0.35, "H224": 0.37, "Al124": 1.05, "O217": -0.94}}, "top": {"iao_charges": {"O222": -0.73, "H223": 0.35, "H224": 0.36, "Al124": 1.08, "O217": -0.95}}, "end": {"iao_charges": {"O222": -0.84, "H223": 0.35, "H224": 0.35, "Al124": 1.36, "O217": -0.8}}}, "ends_in_HSE06": {"start": [{"atom": "O222", "bonds_angstrom": {"H224": 0.983, "H223": 1.026, "Sn43": 2.211}, "bond_angles_degrees": [93.1, 104.9, 117.6]}, {"atom": "H223", "bonds_angstrom": {"O222": 1.026}}, {"atom": "H224", "bonds_angstrom": {"O222": 0.983}}, {"atom": "Al124", "bonds_angstrom": {"O166": 1.838, "O199": 1.854, "O215": 1.888, "O217": 2.037, "Sn42": 2.707}}, {"atom": "O217", "bonds_angstrom": {"Al143": 1.779, "Al134": 1.855, "Al124": 2.037}, "bond_angles_degrees": [88.4, 89.2, 92.5]}], "end": [{"atom": "O222", "bonds_angstrom": {"H223": 0.967, "Al124": 1.713}, "bond_angles_degrees": [111.1]}, {"atom": "H223", "bonds_angstrom": {"O222": 0.967}}, {"atom": "H224", "bonds_angstrom": {"O217": 0.978}}, {"atom": "Al124", "bonds_angstrom": {"O222": 1.713, "O215": 1.796, "O166": 1.816, "O199": 1.82}, "bond_angles_degrees": [86.6, 102.0, 108.9, 113.8, 119.1, 127.6]}, {"atom": "O217", "bonds_angstrom": {"H224": 0.978, "Al143": 1.784, "Al134": 1.82}, "bond_angles_degrees": [93.7, 128.8, 137.3]}]}, "near_atoms_in_HSE06_angstrom": {"start": {"H224": [-0.56, 0.14, -0.02], "O222": [-1.39, 0.55, -0.34], "O217": [0.89, 0.09, 0.85], "H223": [-1.18, 0.85, -1.3], "Al143": [0.02, -0.02, 2.4], "Al124": [0.85, 2.11, 1.03], "O166": [-0.53, 1.65, 2.14], "Sn41": [0.03, -2.78, -1.27], "Al134": [2.55, 0.07, 1.68], "Sn43": [-3.0, -0.81, -1.0], "O199": [2.67, 1.8, 1.21], "O96": [-1.41, -1.51, -2.48], "O94": [-0.81, 1.33, -2.57], "Sn47": [2.92, -0.16, -1.41], "Sn42": [0.42, 2.67, -1.59], "O206": [-0.88, -1.45, 2.8], "O81": [1.84, 1.37, -2.46], "O219": [1.54, 0.26, 3.26], "Sn33": [0.01, -0.29, -3.66], "O84": [-3.62, 0.79, -2.28], "O215": [1.31, 3.78, 1.8], "O196": [1.75, -2.84, 2.48], "Al138": [-1.15, 2.44, 3.58], "O174": [3.77, -0.98, 2.14], "Al136": [3.07, 3.26, 2.09], "O71": [-1.1, 3.9, -2.41], "Sn36": [-2.5, 2.31, -3.52], "O201": [-1.21, 4.12, 3.14], "Al114": [0.35, 4.87, 2.79]}, "top, those over 0.1 Å from the start": {"H224": [0.0, 0.0, 0.0], "O222": [-0.73, 0.64, -0.37], "O217": [0.9, -0.56, 0.94], "H223": [-0.63, 0.84, -1.34], "Al143": [-0.03, -0.22, 2.39], "Al124": [0.66, 2.23, 0.99], "O166": [-0.54, 1.48, 2.12], "Sn41": [0.11, -2.6, -1.33], "Al134": [2.42, -0.12, 1.74], "Sn43": [-2.79, -0.44, -1.1], "O199": [2.38, 1.64, 1.23], "O96": [-1.3, -1.27, -2.56], "O94": [-0.65, 1.54, -2.68], "Sn47": [3.03, 0.03, -1.42], "Sn42": [0.51, 2.9, -1.63], "O206": [-0.97, -1.6, 2.88], "O81": [1.99, 1.6, -2.41], "O219": [1.44, 0.08, 3.32], "Sn33": [0.13, -0.1, -3.75], "O84": [-3.45, 1.14, -2.36], "O196": [1.69, -3.13, 2.59], "Al138": [-1.21, 2.28, 3.57], "O174": [3.68, -1.15, 2.19], "Al136": [2.94, 3.09, 2.11], "O71": [-1.02, 4.11, -2.48], "Sn36": [-2.34, 2.57, -3.6], "O201": [-1.26, 3.96, 3.12], "Al114": [0.27, 4.79, 2.85]}, "end, those over 0.1 Å from the start": {"H224": [0.83, -1.45, 0.37], "O222": [0.24, 1.32, -0.31], "O217": [1.08, -1.07, 1.23], "H223": [-0.69, 1.04, -0.27], "Al143": [0.05, -0.74, 2.65], "Al124": [0.85, 1.63, 1.27], "O166": [-0.46, 0.92, 2.32], "Sn41": [0.05, -1.88, -1.83], "Al134": [2.62, -0.59, 2.09], "Sn43": [-2.61, 0.68, -1.74], "O199": [2.57, 1.09, 1.51], "O96": [-1.26, -0.54, -2.95], "O94": [-1.2, 2.17, -2.79], "Sn47": [2.81, 0.68, -1.77], "Sn42": [0.12, 3.54, -1.72], "O206": [-0.88, -2.13, 3.02], "O81": [1.5, 2.17, -2.8], "O219": [1.54, -0.41, 3.54], "Sn33": [0.11, 0.84, -3.99], "O84": [-3.88, 1.92, -2.91], "O215": [1.35, 3.2, 1.96], "O196": [1.79, -3.53, 2.75], "Al138": [-1.12, 1.78, 3.73], "O174": [3.86, -1.64, 2.43], "Al136": [3.1, 2.6, 2.29], "O71": [-1.29, 4.86, -2.94], "Sn36": [-2.57, 3.39, -3.99], "O201": [-1.15, 3.45, 3.25], "Al114": [0.38, 4.26, 2.98]}}, "run_times": ["r²SCAN relaxation in our DFT code (221 atoms): 80 s on 16 vCPUs (AMD EPYC).", "r²SCAN single point with a search for lower states in our DFT code, 4 runs (221 to 224 atoms): 106 to 562 s each on 16 vCPUs (AMD EPYC, Intel Xeon).", "sketches of the reaction's routes from a model of springs: 4 s on 2 vCPUs (Intel Xeon).", "searches for saddles and their ends with a learned potential, and not DFT (224 atoms): 105 s on one shared H100.", "r²SCAN single point in our DFT code, 2 runs (224 atoms): 43 to 49 s each on 16 vCPUs (AMD EPYC, Intel Xeon).", "r²SCAN relaxation of a reaction's end in our DFT code, 2 runs (224 atoms): 194 to 465 s each on 16 vCPUs (Intel Xeon).", "r²SCAN elastic band in our DFT code (224 atoms): 1,385 s on 16 vCPUs (Intel Xeon 6975P-C).", "HSE06 relaxation in our DFT code (221 atoms): 338 s on 16 vCPUs (AMD EPYC).", "HSE06 single point with a search for lower states in our DFT code (221 atoms): 36 s on one H200.", "HSE06 relaxation of a reaction's end in our DFT code, 2 runs (224 atoms): 542 to 1,705 s each on 16 vCPUs (AMD EPYC 9755, Intel Xeon).", "HSE06 elastic band in our DFT code (224 atoms): 3,263 s on 32 vCPUs (AMD EPYC).", "HSE06 single point with a search for lower states in our DFT code, 3 runs (224 atoms): 651 to 1,625 s each on 32 vCPUs (AMD EPYC, Intel Xeon).", "HISS single point with a search for lower states in our DFT code, 3 runs (224 atoms): 715 to 1,591 s each on 32 vCPUs (AMD EPYC, Intel Xeon).", "HISS single point with a search for lower states in our DFT code (221 atoms): 60 s on one H200.", "RPBE single point with a search for lower states in our DFT code, 4 runs (221 to 224 atoms): 91 to 109 s each on 16 vCPUs (AMD EPYC).", "r²SCAN displacements of hydrogen in our DFT code, 3 runs (224 atoms): 167 to 469 s each on 16 vCPUs (AMD EPYC, Intel Xeon, Intel Xeon 6975P-C)."]}